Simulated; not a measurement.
{"formula": "Cu2BeSnSe4", "space_group": "I-4", "property": "self-trapping of a carrier as a small polaron", "of": {"carrier": "hole"}, "method": {"name": "r²SCAN supercell at one k-point, searched from several distortions in PBEsol, with the carrier's self-interaction avoided by taking its energy from an orbital of the distorted, neutral cell and its forces from a run with a twentieth of it", "program": "VASP 6.6.1, with our DFT code for the permittivities", "known_error": "In 34 cases in oxides and halides, of which only three were free holes, it agreed with measurement on whether a carrier traps itself."}, "notes": ["A starting distortion around a single atom was calculated for Cu and Se, and for no other element.", "Only a few of the crystal's bonds and sites were distorted, so a trap elsewhere isn't ruled out.", "The values leave out spin–orbit coupling.", "The remaining notes are on the crystal's structure and ground state.", "r²SCAN puts Cu's and Ag's filled d levels too high, so such a compound's gap is typically 0.6 to 1.1 eV too narrow, and can close."], "structure": {"cell": {"a": 5.593, "c": 11.016}, "sites": [["Cu", "2a", 0, 0, 0], ["Cu", "2c", 0, 0.5, 0.25], ["Be", "2b", 0, 0, 0.5], ["Sn", "2d", 0, 0.5, 0.75], ["Se", "8g", 0.224, 0.2507, 0.3871]], "relaxed_in": "r²SCAN", "starting_structure": "a calculated one, made by putting other elements into a structure from the Materials Project or the Crystallography Open Database and relaxing it with the learned potential PET-OMat"}, "values": {"trapping_energy_eV": 0.0}, "ground_state": {"method": "r²SCAN", "program": "our DFT code", "energy_above_hull_meV_per_atom": 18, "magnetic_order": "none"}, "notes_on_the_results": {"notes": ["The supercell has 48 atoms, and its images lie 10.4 Å apart. In that cell, at one mean-value k-point, away from Γ, VASP relaxed six starting distortions with PBEsol, in which none bound the hole, and then the likeliest of them with r²SCAN. In r²SCAN, at that k-point, the undistorted cell's highest filled orbital is 58% on Cu and 38% on Se, counting only what lies within spheres about the atoms.", "No self-trapped hole was found. From the likeliest starting structure it spread too far to count as localised in both functionals, even when the forces that it exerts on the atoms were artificially increased. So the trapping energy is given as 0. A large polaron, wider than the cell, isn't ruled out."]}, "run_times": {"this_property": ["Our DFT code, r²SCAN single point (8 atoms, 4×4×4 k-mesh): 7 s on 4 vCPUs (AMD EPYC).", "Our DFT code, r²SCAN DFPT permittivity and Born charges with their ground state (8 atoms, 4×4×4 k-mesh): 12 min on 4 vCPUs (AMD EPYC).", "Our DFT code, r²SCAN DFPT Γ-point phonons with their ground state (8 atoms, 4×4×4 k-mesh): 11 min on 16 vCPUs (AMD EPYC)."]}}